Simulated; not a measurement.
{"formula": "Ag8TeCl6", "space_group": "R-3", "property": "relaxed structure and formation energy", "method": {"name": "r²SCAN", "program": "dft", "known_error": "On oxides and halides in our tests, it missed measured formation enthalpies by 0.07 eV per atom and volumes by 1% on average. Its competing phases and elements may have used any of our builds. Put on one zero, their energies agreed within 0.13 meV per atom in nine of ten, but about one magnetic run in fifty ended in another state."}, "notes": ["A learned potential took the relaxation's first steps, and DFT finished it. No distortion of lower symmetry was looked for, except any that an order of spins or orbitals brings, so the crystal may be unstable against one.", "The values with spin–orbit coupling rest on a further run, with no atom moved. All the others leave it out.", "The hull is built from a list of measured and predicted phases of these elements, in the same method. Most of those were relaxed by a learned potential and then loosely by DFT, which in a few left the potential's cell as it was.", "In our tests the cohesive energies of 22 transition metals missed by 0.4 eV per atom on average, and a compound carries its elements' errors in proportion.", "A label such as Ag1 counts that element's sites, in the structure's order.", "The formation energy is relative to fcc Ag, trigonal Te and Cl₂ molecules.", "Our list of phases has no other structure of this formula, so none was compared.", "r²SCAN puts Cu's and Ag's filled d levels too high, so such a compound's gap is typically 1 to 2 eV too narrow, and can close."], "structure": {"cell": {"a": 10.91, "c": 10.012}, "sites": [["Ag", "6c", 0, 0, 0.2939], ["Ag", "18f", 0.0548, 0.2491, 0.1395], ["Te", "3a", 0, 0, 0], ["Cl", "18f", 0.0233, 0.243, 0.6437]], "relaxed_in": "r²SCAN", "before_relaxation": {"source": "a calculated one from the Alexandria database", "space_group": "R-3", "cell": {"a": 10.967, "c": 10.253}, "sites": [["Ag", "6c", 0, 0, 0.2847], ["Ag", "18f", 0.0572, 0.2537, 0.1334], ["Te", "3a", 0, 0, 0], ["Cl", "18f", 0.0208, 0.2411, 0.6435]]}}, "values": {"formation_energy_eV_per_atom": -0.507, "energy_above_hull_meV_per_atom": 31, "cohesive_energy_eV_per_atom": 2.71, "band_gap_eV": 0.81, "gap_is_direct": false, "least_direct_gap_eV": 1.06, "density_g_per_cm3": 5.81, "volume_Å3_per_atom": 22.94, "magnetic_order": "none", "formation_energy_with_spin_orbit_eV_per_atom": -0.502, "band_gap_with_spin_orbit_eV": 0.8, "least_direct_gap_with_spin_orbit_eV": 0.99, "dimensions_of_bonding": 3, "is_polar": false, "nearest_neighbours_Å": {"Ag–Cl": 2.61, "Ag–Te": 2.84}, "neighbours": {"Ag1": "3 Cl at 2.61 Å, 3 Ag at 2.92 Å and 1 Te at 2.94 Å [AgCl₃Te tetrahedron, angles 104 to 114°]", "Ag2": "4 Cl (3 at 2.63 to 2.77 and 1 at 3.11 Å), 1 Te at 2.84 Å and 1 Ag at 2.92 Å [1 more Cl at 3.52 Å]", "Te": "8 Ag (6 at 2.84 and 2 at 2.94 Å)", "Cl": "5 Ag (4 at 2.61 to 2.77 and 1 at 3.11 Å)"}, "lowest_mixture_of_other_formulas": [{"formula": "AgCl", "space_group": "Fm-3m", "share_of_atoms": 0.733, "formation_energy_eV_per_atom": -0.642, "structure_is_from": "the Materials Project"}, {"formula": "Ag5Te2Cl", "space_group": "Pnma", "share_of_atoms": 0.267, "formation_energy_eV_per_atom": -0.252, "structure_is_from": "the Materials Project"}], "energy_above_that_mixture_meV_per_atom": 31}, "notes_on_the_results": {"notes": ["Through its 1 Te and 3 Cl, Ag1 shares edges with 3 Ag, and corners with 13 Ag (Ag–Cl/Te–Ag 111 to 180°). Through its 1 Te and 4 Cl, Ag2 shares edges with 6 Ag, and corners with 11 Ag (Ag–Cl/Te–Ag 97 to 180°).", "The relaxed crystal is itself among the listed phases, one from Alexandria.", "No lower state came from starting with parallel or opposed spins.", "The band gap is indirect, from the zone-boundary point k = (0.5, 0, 0.5) to Γ. The least direct gap lies at Γ. Here k is in the reciprocal axes of the conventional cell."]}, "run_times": {"relaxation_and_ground_state": ["The learned potential PET-MAD, first guess at the structure, which DFT may not use (15 atoms): 12 s on 4 vCPUs (AMD EPYC).", "r²SCAN single point, 4 runs (15 atoms): from 8 s (54 k-points, light settings) to 95 s (54 k-points, spin-polarised, light settings) on 4 vCPUs, summing to 2.2 min.", "r²SCAN relaxation (15 atoms, 4×4×4 k-mesh, 5 steps): 43 s on 4 vCPUs (Intel Xeon Platinum 8259CL).", "r²SCAN single point with band energies, 2 runs (15 atoms, 81 k-points): 16 s (bands at 25 k-points) and 53 s (bands at 79 k-points) on 4 vCPUs (Intel Xeon).", "r²SCAN single point (15 atoms, 54 k-points): 10 s on 4 vCPUs (Intel Xeon 6975P-C).", "r²SCAN+SOC single point with band energies (15 atoms, 54 k-points, bands at 8 k-points): 32 s on 4 vCPUs (Intel Xeon 6975P-C).", "Together these used 20 vCPU-minutes."]}}